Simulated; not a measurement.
{"formula": "PuSeF", "space_group": "P2_1/m", "property": "altermagnetism and spin splitting", "method": {"name": "r²SCAN", "program": "dft", "known_error": "Its classing of a given order agreed with a second analysis for all 137 antiferromagnets in our tests, so it is as sure as the calculated order and structure."}, "notes": ["These values belong to the calculated collinear order, which may well not be the real one, and another order would have others.", "In the calculated order, spins are opposed in all of the Pu–Pu pairs at 4.13 Å and in none at 4.24 Å. The real crystal's pattern can be another.", "The values leave out spin–orbit coupling.", "The remaining notes are on the crystal's structure and ground state.", "A partly filled 5f shell has several states in r²SCAN, and a calculation can end in one that is up to 0.1 eV per atom above the lowest, with another gap and another ranking of the magnetic orders.", "The moments on plutonium are the spins alone, without the orbital moment, which opposes the spin and is usually as large or larger. The real moments on plutonium, and their order, may be quite different, or they may vanish. With five 5f electrons plutonium's real moment is about 1 μB at most, and with six it is zero, so a larger spin here doesn't mean a larger real moment.", "r²SCAN puts the filled 5f levels of plutonium too high and the empty ones too low, so the real gap may be much wider than r²SCAN's.", "r²SCAN can choose the wrong magnetic order, or give one to a crystal that really has none."], "caution": "The crystal's structure or ground state is in some doubt; see the notes after the results.", "structure": {"cell": {"a": 5.74, "b": 4.239, "c": 6.506, "beta": 112.17}, "sites": [["Pu", "2e", 0.161, 0.25, 0.2925], ["Se", "2e", 0.6873, 0.25, 0.3542], ["F", "2e", 0.9106, 0.25, 0.8936]], "relaxed_in": "r²SCAN", "starting_structure": "a calculated one from the Alexandria database"}, "values": {"is_altermagnet": false, "largest_spin_moment_within_a_sphere_μB": 4.49}, "ground_state": {"method": "r²SCAN", "program": "dft", "energy_above_hull_meV_per_atom": 41, "magnetic_order": "antiferromagnetic", "kind_of_order_is_decided_in_this_method": false}, "notes_on_the_results": {"notes": ["It isn't an altermagnet, since a translation takes one spin's atoms to the other's, which makes the two spins' bands the same at every k-point. None of the orders that were searched is one.", "The remaining notes are on the crystal's structure and ground state.", "The magnetic order is undecided, since the lowest states are too close to rank with confidence."]}}